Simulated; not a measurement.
{"formula": "SbO(AsO4)", "space_group": "C2/c", "property": "infrared spectrum", "method": {"name": "r²SCAN, from the harmonic vibrations at Γ and the Born charges", "program": "dft", "known_error": "In our tests of r²SCAN on 200 measured infrared and Raman lines of 41 crystals, half of the frequencies were within 1.6% and nine in ten within 7%, soft ones worst, but no intensity was compared with a measurement."}, "notes": ["By symmetry, the optical modes are 8Ag + 10Bg, seen in Raman spectra alone; and 10Au + 11Bu, seen in infrared spectra alone.", "Only a few kinds of bond are examined in naming a mode's motion, so it may also stretch others.", "The lines are at their harmonic, transverse frequencies. Stability away from Γ wasn't calculated. Intensities are areas, averaged over directions and for a mole of the formula as it's written. A relative one has the largest as 100, and is null where symmetry forbids the line. Brackets give the direction of the field that is absorbed. Only the main shares of the kinetic energy are given.", "The values leave out spin–orbit coupling.", "The remaining notes are on the crystal's structure and ground state.", "The gap in r²SCAN is typically 20 to 30% too narrow, by our tests."], "caution": "Some of these results are doubtful; see the notes after them.", "structure": {"cell": {"a": 6.75, "b": 8.569, "c": 7.14, "beta": 114.5}, "sites": [["Sb", "4a", 0, 0, 0], ["As", "4e", 0, 0.3209, 0.25], ["O", "4e", 0, 0.9178, 0.25], ["O", "8f", 0.1112, 0.2089, 0.1239], ["O", "8f", 0.1908, 0.4342, 0.4252]], "relaxed_in": "r²SCAN", "starting_structure": "a calculated one from the Open Quantum Materials Database"}, "values": {"infrared_active_lines": 21, "strongest_line_cm-1": 801, "its_intensity_km_per_mol": 1048, "total_intensity_km_per_mol": 4858, "highest_polar_longitudinal_frequency_cm-1": 962, "lines": [{"frequency_cm-1": 73, "symmetry": "Bg", "relative_intensity": null, "raman_active": true, "kinetic_energy": "O 78%, As 22%", "motion": "turns AsO₄ groups"}, {"frequency_cm-1": 120, "symmetry": "Bu (⊥ b)", "relative_intensity": 1, "raman_active": false, "kinetic_energy": "Sb 55%, O 33%"}, {"frequency_cm-1": 132, "symmetry": "Bg", "relative_intensity": null, "raman_active": true, "kinetic_energy": "O 74%, As 26%"}, {"frequency_cm-1": 133, "symmetry": "Au (∥ b)", "relative_intensity": 0, "raman_active": false, "kinetic_energy": "Sb 56%, O 41%"}, {"frequency_cm-1": 149, "symmetry": "Ag", "relative_intensity": null, "raman_active": true, "kinetic_energy": "O 68%, As 32%", "motion": "shifts AsO₄ groups"}, {"frequency_cm-1": 187, "symmetry": "Bu (⊥ b)", "relative_intensity": 0, "raman_active": false, "kinetic_energy": "O 60%, Sb 20%, As 20%"}, {"frequency_cm-1": 201, "symmetry": "Bu (⊥ b)", "relative_intensity": 14, "raman_active": false, "kinetic_energy": "O 58%, Sb 39%"}, {"frequency_cm-1": 206, "symmetry": "Bg", "relative_intensity": null, "raman_active": true, "kinetic_energy": "As 56%, O 44%", "motion": "shifts AsO₄ groups"}, {"frequency_cm-1": 223, "symmetry": "Au (∥ b)", "relative_intensity": 16, "raman_active": false, "kinetic_energy": "O 70%, Sb 30%"}, {"frequency_cm-1": 232, "symmetry": "Au (∥ b)", "relative_intensity": 6, "raman_active": false, "kinetic_energy": "O 54%, Sb 33%"}, {"frequency_cm-1": 244, "symmetry": "Ag", "relative_intensity": null, "raman_active": true, "kinetic_energy": "O 77%, As 23%"}, {"frequency_cm-1": 247, "symmetry": "Bu (⊥ b)", "relative_intensity": 3, "raman_active": false, "kinetic_energy": "O 59%, Sb 23%, As 17%"}, {"frequency_cm-1": 269, "symmetry": "Bu (⊥ b)", "relative_intensity": 36, "raman_active": false, "kinetic_energy": "O 70%, As 19%", "motion": "bends AsO₄ groups"}, {"frequency_cm-1": 277, "symmetry": "Bu (⊥ b)", "relative_intensity": 16, "raman_active": false, "kinetic_energy": "O 63%, Sb 27%"}, {"frequency_cm-1": 286, "symmetry": "Bg", "relative_intensity": null, "raman_active": true, "kinetic_energy": "O 81%, As 19%"}, {"frequency_cm-1": 305, "symmetry": "Au (∥ b)", "relative_intensity": 4, "raman_active": false, "kinetic_energy": "Sb 48%, O 35%, As 17%"}, {"frequency_cm-1": 309, "symmetry": "Ag", "relative_intensity": null, "raman_active": true, "kinetic_energy": "O 90%", "motion": "bends AsO₄ groups"}, {"frequency_cm-1": 312, "symmetry": "Bg", "relative_intensity": null, "raman_active": true, "kinetic_energy": "O 90%"}, {"frequency_cm-1": 328, "symmetry": "Au (∥ b)", "relative_intensity": 5, "raman_active": false, "kinetic_energy": "O 75%, Sb 19%", "motion": "bends AsO₄ groups"}, {"frequency_cm-1": 401, "symmetry": "Ag", "relative_intensity": null, "raman_active": true, "kinetic_energy": "O 98%"}, {"frequency_cm-1": 430, "symmetry": "Ag", "relative_intensity": null, "raman_active": true, "kinetic_energy": "O 83%, As 17%", "motion": "bends AsO₄ groups"}, {"frequency_cm-1": 432, "symmetry": "Bu (⊥ b)", "relative_intensity": 15, "raman_active": false, "kinetic_energy": "O 65%, As 20%, Sb 15%"}, {"frequency_cm-1": 441, "symmetry": "Bg", "relative_intensity": null, "raman_active": true, "kinetic_energy": "O 77%, As 23%", "motion": "bends AsO₄ groups"}, {"frequency_cm-1": 446, "symmetry": "Au (∥ b)", "relative_intensity": 3, "raman_active": false, "kinetic_energy": "O 69%, Sb 18%"}, {"frequency_cm-1": 466, "symmetry": "Au (∥ b)", "relative_intensity": 22, "raman_active": false, "kinetic_energy": "O 58%, Sb 40%"}, {"frequency_cm-1": 485, "symmetry": "Ag", "relative_intensity": null, "raman_active": true, "kinetic_energy": "O 100%", "motion": "bends AsO₄ groups"}, {"frequency_cm-1": 509, "symmetry": "Au (∥ b)", "relative_intensity": 3, "raman_active": false, "kinetic_energy": "O 87%", "motion": "bends AsO₄ groups"}, {"frequency_cm-1": 514, "symmetry": "Bg", "relative_intensity": null, "raman_active": true, "kinetic_energy": "O 87%", "motion": "bends AsO₄ groups"}, {"frequency_cm-1": 531, "symmetry": "Bu (⊥ b)", "relative_intensity": 14, "raman_active": false, "kinetic_energy": "O 71%, As 16%", "motion": "bends AsO₄ groups"}, {"frequency_cm-1": 723, "symmetry": "Bg", "relative_intensity": null, "raman_active": true, "kinetic_energy": "O 94%", "motion": "stretches Sb–O"}, {"frequency_cm-1": 801, "symmetry": "Bu (⊥ b)", "relative_intensity": 100, "raman_active": false, "kinetic_energy": "O 89%", "motion": "stretches Sb–O"}, {"frequency_cm-1": 803, "symmetry": "Ag", "relative_intensity": null, "raman_active": true, "kinetic_energy": "O 84%, As 16%", "motion": "stretches As–O antisymmetrically"}, {"frequency_cm-1": 804, "symmetry": "Bg", "relative_intensity": null, "raman_active": true, "kinetic_energy": "O 85%, As 15%", "motion": "stretches As–O antisymmetrically"}, {"frequency_cm-1": 824, "symmetry": "Au (∥ b)", "relative_intensity": 94, "raman_active": false, "kinetic_energy": "O 84%, As 16%", "motion": "stretches As–O antisymmetrically"}, {"frequency_cm-1": 827, "symmetry": "Bu (⊥ b)", "relative_intensity": 47, "raman_active": false, "kinetic_energy": "O 86%", "motion": "stretches As–O antisymmetrically"}, {"frequency_cm-1": 859, "symmetry": "Bu (⊥ b)", "relative_intensity": 62, "raman_active": false, "kinetic_energy": "O 87%", "motion": "stretches As–O antisymmetrically"}, {"frequency_cm-1": 905, "symmetry": "Au (∥ b)", "relative_intensity": 1, "raman_active": false, "kinetic_energy": "O 97%", "motion": "stretches As–O symmetrically"}, {"frequency_cm-1": 909, "symmetry": "Ag", "relative_intensity": null, "raman_active": true, "kinetic_energy": "O 100%", "motion": "stretches As–O symmetrically"}, {"frequency_cm-1": 938, "symmetry": "Bg", "relative_intensity": null, "raman_active": true, "kinetic_energy": "O 90%", "motion": "stretches As–O antisymmetrically"}]}, "ground_state": {"method": "r²SCAN", "program": "dft", "energy_above_hull_meV_per_atom": 9, "magnetic_order": "none"}, "notes_on_the_results": {"notes": ["The second strongest line, at 824 cm⁻¹, is 94% as strong as the strongest, so a small error could make them change places.", "The Born charges, as means over directions and each element's atoms, are 5.07 for Sb, 3.75 for As and −1.76 for O. A line's dipole needn't follow from the mean Born charges, since their principal values run from 3.76 to 6.03 for Sb and from −3.33 to −1.05 for O.", "The remaining notes are on the crystal's structure and ground state.", "The crystal lies 9 meV per atom above another structure of this formula, one from the Materials Project in space group P2_12_12_1."]}, "run_times": {"this_property": ["r²SCAN DFPT Γ-point phonons, permittivity and Born charges with their ground state (14 atoms, 100 k-points, further k-points of its own for the field's response): 31 s on 16 vCPUs (AMD EPYC)."]}}